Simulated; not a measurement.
{"formula": "K2CeHo2S6", "space_group": "C2/m", "property": "electric field gradients and quadrupole couplings", "method": {"name": "r²SCAN+rVV10", "program": "our DFT code", "known_error": "In our tests on 74 crystals, 83 quadrupole couplings of various elements lay typically 10% from the measured ones, and within 25% four times in five, though small ones can be far off."}, "notes": ["The gradients are for atoms at rest. Vzz is the tensor's principal value of largest size. A coupling is the size of eQVzz/h, for the isotope's tabulated quadrupole moment Q (Stone, IAEA, INDC(NDS)-0833, 2021). A site's number counts its element's sites in the structure's order.", "Spin–orbit coupling is left out, which can move the gradients at and beside Ce. In our tests it moved some heavy elements' by next to nothing, and Bi's in Bi₂Se₃ by over half.", "Any hyperfine field from the 4f moments of Ho is left out.", "The remaining notes are on the crystal's structure and ground state.", "Ho is calculated as trivalent, with its 4f electrons held in the core, so their moment and levels are left out. Its PAW file is pslibrary's, regenerated with an added f projector that was set by agreement with VASP.", "r²SCAN leaves the 4f electron of trivalent Ce at the Fermi level, which can make an insulator a metal. A partly filled 4f shell has several states in r²SCAN, and a calculation can end in one that is up to 0.1 eV per atom above the lowest.", "The gap in r²SCAN+rVV10 is typically 20 to 30% too narrow, by our tests."], "caution": "The crystal's structure or ground state is in some doubt; see the notes after the results.", "values": {"sites": {"K": {"Vzz_1e21_V_per_m2": -1.64, "asymmetry": 0.02, "Vzz_axis": "at 46° to its shortest bond (to S)", "isotope": "39K", "quadrupole_coupling_size_MHz": 2.38, "highest_NQR_line_MHz": 1.19}, "Ce": {"Vzz_1e21_V_per_m2": 7.17, "asymmetry": 0.1}, "Ho": {"Vzz_1e21_V_per_m2": null}, "S1": {"Vzz_1e21_V_per_m2": -0.5, "asymmetry": 0.03, "isotope": "33S", "quadrupole_coupling_size_MHz": 0.843, "highest_NQR_line_MHz": 0.422}, "S2": {"Vzz_1e21_V_per_m2": -0.55, "asymmetry": 0.52, "isotope": "33S", "quadrupole_coupling_size_MHz": 0.928, "highest_NQR_line_MHz": 0.484}}}, "structure": {"cell": {"a": 6.909, "b": 11.981, "c": 7.722, "beta": 107.43}, "sites": [["K", "4g", 0, 0.1677, 0], ["Ce", "2c", 0, 0, 0.5], ["Ho", "4h", 0, 0.3338, 0.5], ["S", "4i", 0.2654, 0, 0.3014], ["S", "8j", 0.2321, 0.1676, 0.6984]], "relaxed_in": "r²SCAN+rVV10", "starting_structure": "a calculated one from the Alexandria database"}, "ground_state": {"method": "r²SCAN+rVV10", "program": "our DFT code", "energy_above_hull_meV_per_atom": 40, "magnetic_order_without_the_4f_moments_of_Ho": "none"}, "notes_on_the_results": {"notes": ["In 10²¹ V/m², Vzz comes out as +4.89 (asymmetry 0.16) at Ho. That isn't given as a value, since the 4f electrons are frozen as a round shell, which leaves out their own gradient.", "The remaining notes are on the crystal's structure and ground state.", "Its Ce comes out tetravalent, with no moment, which is doubtful in a compound without N, O, F or Cl: in our tests Ce was trivalent in all 30 such compounds that had a gap and a measured structure, though most of their formulas ask for that. So the real crystal, if it exists, may have moments on Ce, and then a narrower gap or none, whatever the method's usual error."]}, "run_times": {"this_property": ["Our DFT code, r²SCAN+rVV10 single point with electric field gradients (11 atoms, 180 k-points): 21 s on 16 vCPUs (Intel Xeon)."]}}